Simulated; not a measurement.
{"subject": "Diffusion of one Ta adatom on Si(111), with one Cl on each top Si atom", "series": ["Adatoms on Si(111), with one Cl on each top Si atom, in which the adatom changes"], "substrate": "The cell has Cl₉H₉Si₅₄ and one adatom, in 11.53 × 11.53 Å at 120°, and is 26.1 Å high. The slab was cut from the bulk crystal, with 3 bilayers and an H-capped back. The lowest bilayer and its H are held. Its lattice constants are r²SCAN+rVV10's. The clean slab was relaxed in each semilocal method, also from one random shake, which found nothing lower by over 0.02 eV.", "method": {"r²SCAN+rVV10": "Plane-wave PAW in the DFT code, with a cutoff of 510 eV (the middle of a smooth one), 2 × 2 k-points centred on Γ, Gaussian smearing of 0.01 eV extrapolated to zero, and a dipole correction. Spin is collinear, with a free moment. Each site and saddle is converged to 0.03 eV/Å on DFT's own forces, and each saddle's DFT curvature along its path is negative or nearly zero, unless a doubt says otherwise. Forces had an SCF tolerance of 1e-6 eV an atom, which is looser than the default. Each energy had the default, and the program's search for lower electronic states.", "rev-vdW-DF2": "Converged in the same way in the same cell, with a cutoff of 510 eV. Its points began at r²SCAN+rVV10's, and it had no search of its own for other sites or paths.", "PBEsol": "Converged in the same way in the same cell, with a cutoff of 510 eV. Its points began at r²SCAN+rVV10's, and it had no search of its own for other sites or paths.", "HSE06+D3(BJ)": "Single points on r²SCAN+rVV10's structures, at 510 eV, with the search for lower electronic states. D3 has its published weights, under which its coefficients can jump along a path, so the barriers are HSE06's without it. Only each route's highest saddle was repeated.", "search": "The learned potential PET-MAD-S v1.6.0, corrected to this case's 3 r²SCAN+rVV10 points, proposed the structures. From 8 unlike places it found 0 sites and traced 0 paths between sites. Exchange with the surface's atoms isn't covered. Every energy here is DFT's, but which sites a saddle joins, and the stability of each point in other directions, rest on that corrected potential. Two uncorrected potentials also relaxed starts on and between the surface's caps, and gave no new low site. Routes that stop at a minimum beneath the surface weren't sought.", "left_out": "The energies have no zero-point or thermal part, and no spin–orbit coupling. The cell is neutral, and the surface has no defects but those named."}, "known_errors": ["Against 87 measured barriers on flat faces, mostly of metals, r²SCAN+rVV10's median error is 26% (0.08 eV), more often too high than too low, which misses our mark of 20%. Between cases that share an adatom or a substrate and differ by over 0.1 eV, it has the right order in 169 of 186 pairs, with a mean error of 47% of the mean difference. The measurements have errors too, and those of different laboratories sometimes differ severalfold. Only 9 of them aren't on metals (Ge(001), Si(001), TiO2(110), graphene), and there the median error is 31% (0.09 eV), or 26% in PBEsol.", "Against 26 measured adsorption energies of metal atoms, nearly all on metals, r²SCAN+rVV10's median error is 26% (0.53 eV; always guessing the measured median gives 15%), and it binds too strongly in 21. That misses our mark of 10%.", "A harder search from other starts, begun on another potential, was made for 19 random cases of this sort (4 slower ones, on the less symmetric faces above all, had not ended, and may do worse). It changed 1 of 18 barriers by over 0.03 eV (+0.12 eV), and 3 more had a value in only one of the searches. Rearranged structures are only met by chance, and it met one over 0.1 eV below the usual search's lowest in 4 of those cases. In one its lowest site was 0.1 eV (3%) lower.", "Thicker or wider slabs of this sort weren't tried with an adatom."], "meanings": "An adsorption energy is from the clean slab and the free atom, and is negative where the atom binds. A barrier for hopping is the highest saddle on the lowest route that was found from the adatom's lowest site to a copy of it, less that site's energy. A structure counts as rearranged, and not as a site, if an atom of the slab has left its place, or if the adatom lies over 2 Å below where it would touch the slab from above (by covalent radii). The capping Cl isn't counted in that height, so a site may lie between the caps or under them. At a site no such Cl has come off the slab.", "doubts": ["Some of these results are doubtful; see the notes after them."], "energies_eV": {"adsorption energy in the rearranged structure": {"r²SCAN+rVV10": -5.703, "rev-vdW-DF2": -5.995, "PBEsol": -6.616, "HSE06+D3(BJ)": -5.194}}, "not_found": ["r²SCAN+rVV10 has no barrier for hopping in the easiest direction, as the starts that were followed sank or reacted on the learned potential. That is no proof that DFT has no site on the surface."], "agreement_between_methods": ["They agree on the sign of each energy that more than one of them gives."], "sites_and_saddles_in_r²SCAN+rVV10": {"rearranged structure": {"nearest_neighbours_A": "3 Cl at 2.28", "height_over_the_clean_slab's_outermost_atom_A": 0.14, "most_displaced_atom_of_the_slab": "Cl, by 1.31 Å, with its neighbours 1 Ta at 2.28 Å", "adatom's_Hirshfeld_moment_muB": 0.0, "atoms_around_the_adatom_A": "Ta 0.00 0.00 0.00; Cl 1.71 -0.99 1.15; Cl -1.71 -0.98 1.15; Cl 0.00 1.97 1.15; Si 0.00 1.91 -2.12; Si 1.65 -0.95 -2.12; Si -1.66 -0.96 -2.12; Si 0.00 0.00 -3.43"}}, "clean_surface": {"band_edges_on_a_Γ_centred_3x3_mesh_from_the_vacuum_eV": {"r²SCAN+rVV10": [-5.93, -4.74], "HSE06+D3(BJ)": [-6.26, -4.64]}, "the_same_at_the_k_points_of_the_adatom's_runs,_which_can_miss_the_edges": {"r²SCAN+rVV10": [-5.93, -4.74], "HSE06+D3(BJ)": [-6.26, -4.64]}}, "free_atom": {"moment_muB": {"r²SCAN+rVV10": 3.0, "rev-vdW-DF2": 3.0, "PBEsol": 3.0, "HSE06+D3(BJ)": 3.0}}, "notes_on_the_results": {"doubts": ["In r²SCAN+rVV10 the rearranged structure has partly filled or nearly touching levels, so the energy and moment there may depend on the cell and the k-mesh, and no polaron was sought.", "For the rearranged structure, the program warned in HSE06+D3(BJ) of excitonic instability.", "In HSE06+D3(BJ) the rearranged structure has partly filled or nearly touching levels, so the energy and moment there may depend on the cell and the k-mesh, and no polaron was sought."]}, "run_times": ["r²SCAN+rVV10 relaxation of a clean slab (72 atoms): 63 s on 16 vCPUs (AMD EPYC).", "search for sites and paths on the learned potential PET-MAD-S v1.6.0 (73 atoms): 122 s on 8 vCPUs (AMD EPYC).", "r²SCAN+rVV10 single points that steer the search in the DFT code (73 atoms): 52 s on 16 vCPUs (AMD EPYC).", "search for sites and paths on the learned potential PET-MAD-S v1.6.0, corrected to the DFT points so far, 2 runs (73 atoms): 75 to 153 s each on 8 vCPUs (AMD EPYC, Intel Xeon).", "r²SCAN+rVV10 points that settle a minimum, and its search for lower states, in the DFT code (73 atoms): 164 s on 16 vCPUs (AMD EPYC).", "search for sites between the caps, on the learned potential PET-MAD-S v1.6.0 (73 atoms): 72 s on 16 vCPUs (Intel Xeon).", "search for sites between the caps, on the learned potential PET-OMat-S v1.0.0 (73 atoms): 50 s on 16 vCPUs (AMD EPYC).", "r²SCAN+rVV10 single point of a clean slab, with the search for lower states, in the DFT code (72 atoms): 93 s on 16 vCPUs (AMD EPYC).", "r²SCAN+rVV10 states of a free atom in the DFT code (1 atoms): 64 s on 8 vCPUs (AMD EPYC).", "r²SCAN+rVV10 single point of a clean slab, for its band edges, in the DFT code (72 atoms): 9 s on one H200.", "rev-vdW-DF2 relaxation of a clean slab, 2 runs (72 atoms): 29 to 135 s each on 16 vCPUs (AMD EPYC).", "rev-vdW-DF2 single point of a clean slab, with the search for lower states, in the DFT code (72 atoms): 70 s on 16 vCPUs (AMD EPYC).", "rev-vdW-DF2 states of a free atom in the DFT code (1 atoms): 44 s on 8 vCPUs (AMD EPYC).", "rev-vdW-DF2 points that settle a minimum, and its search for lower states, in the DFT code (73 atoms): 218 s on 16 vCPUs (Intel Xeon).", "PBEsol relaxation of a clean slab, 2 runs (72 atoms): 15 to 85 s each on 16 vCPUs (AMD EPYC).", "PBEsol single point of a clean slab, with the search for lower states, in the DFT code (72 atoms): 77 s on 16 vCPUs (AMD EPYC).", "PBEsol states of a free atom in the DFT code (1 atoms): 22 s on 8 vCPUs (AMD EPYC).", "PBEsol points that settle a minimum, and its search for lower states, in the DFT code (73 atoms): 139 s on 16 vCPUs (AMD EPYC).", "HSE06+D3(BJ) single point of a clean slab, with the search for lower states, in the DFT code (72 atoms): 25 s on one H200.", "HSE06+D3(BJ) states of a free atom in the DFT code (1 atoms): 63 s on 8 vCPUs (AMD EPYC).", "HSE06+D3(BJ) single point of a clean slab, for its band edges, in the DFT code (72 atoms): 11 s on one H200.", "HSE06+D3(BJ) single points, with the search for lower states, in the DFT code (73 atoms): 459 s on 32 vCPUs (AMD EPYC 9755)."]}